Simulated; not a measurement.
{"formula": "LaYO3", "space_group": "Pnma", "property": "core-level binding energy in X-ray photoemission", "of": {"line": "Y 3d5/2"}, "method": {"name": "HSE06 without the valence electrons' spin–orbit coupling, with a core electron taken out of one atom in a supercell of 40 atoms, and the valence electrons relaxed (ΔSCF)", "program": "dft", "known_error": "In our tests without moments, this calculation in HSE06 put 15 measured lines of elements past Ti too low by 0.4 to 2.8 eV, so only differences between one element's crystals should be set against measurements."}, "notes": ["The hole leaves the supercell charged. The DFT code adds 0.57 eV for its periodic images, with the electrons' permittivity of 4.1 to 4.4 that it gives in r²SCAN.", "Counted from the valence band's top, an energy tells as much of that top as of the atom's charge, and a spectrum that is counted from the Fermi level would lie higher.", "The energies are the calculation's own, with no measured line to set their scale. In the supercell, the DFT code's search for a lower state of the electrons was off. Satellites, vibrations and surfaces are left out.", "The remaining notes are on the crystal's structure and ground state.", "The gap in r²SCAN is typically 20 to 30% too narrow, by our tests."], "structure": {"cell": {"a": 6.089, "b": 8.526, "c": 5.885}, "sites": [["La", "4c", 0.0489, 0.25, 0.4844], ["Y", "4a", 0, 0, 0], ["O", "4c", 0.4405, 0.25, 0.6296], ["O", "8d", 0.1938, 0.569, 0.692]], "relaxed_in": "r²SCAN", "starting_structure": "a calculated one from the Materials Project"}, "values": {"binding_energy_from_the_valence_band_top_eV": 152.54, "counted_from": "the valence band's top"}, "ground_state": {"method": "r²SCAN", "program": "dft", "energy_above_hull_meV_per_atom": 16, "magnetic_order": "none"}, "notes_on_the_results": {"notes": ["The same calculation in plain r²SCAN gives 154.55 eV. Part of that difference is the core's own, and alike in all of the element's crystals.", "The energies include +0.06 eV, by which a finer search of the k-points moves their zero in the ground state's own functional."]}, "run_times": {"this_property": ["HSE06 single point (20 atoms, 16 k-points): 44 s on 16 vCPUs (AMD EPYC).", "r²SCAN DFPT permittivity and Born charges with their ground state (20 atoms, 36 k-points, 144-point k-mesh for the field's response in a reduced basis): 5.5 min on 4 vCPUs (Intel Xeon 6975P-C).", "pydefect, image-charge correction: 2 s on 4 vCPUs (AMD EPYC).", "HSE06 ΔSCF core-level binding energy from a ground state and a spin-polarised core-hole run (40 atoms, 8 k-points): 11 min on 16 vCPUs (AMD EPYC).", "r²SCAN single point (20 atoms, 16 k-points): 9 s on 4 vCPUs (AMD EPYC).", "r²SCAN ΔSCF core-level binding energy from a ground state and a spin-polarised core-hole run (40 atoms, 8 k-points): 18 s on 16 vCPUs (AMD EPYC).", "Together these used 3.6 vCPU-hours."]}}